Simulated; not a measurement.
{"property": "binding energies and charge levels of a defect pair", "host": "4H-SiC", "formula": "SiC", "space_group": "P6_3mc", "defect": "vanadium (V, which isn't a vacancy) on a site of Si next to an interstitial C", "symbol": "V_Si–C_i", "method": "The defects' values and the gaps are calculated by DFT, and not measured. The main ones are the hybrid HSE06's, with r²SCAN's beside them where those were obtained. The program is the DFT code, a plane-wave PAW code, at 420 eV, with one mean-value k-point in each supercell. In every functional the cell is held at r²SCAN's lattice, and the host's sites and the distances between them are r²SCAN's. At each charge r²SCAN relaxed many starts in the small cell (sites, bonds made or broken, spins and random moves), and the best of those in the main cell. HSE06 then relaxed the best few at the charges that might be stable, with further starts where a carrier might settle on one atom. In the main cell the lowest states' energies add r²SCAN's change from that k-point to a 2×2×2 mesh. Charged cells have Kumagai and Oba's correction (Phys. Rev. B 89, 195205), by our own code, with the static permittivity. Band edges are the perfect crystal's in the same functional, a hybrid's from a coarse mesh plus r²SCAN's change to a fine one, and they aren't shifted to the measured gap. As a check of the size, r²SCAN's lowest structures were relaxed again in the large cell. There is no spin–orbit coupling, dispersion term or vibrational energy. Each run's spin is collinear and fixed. Open shells with no net spin were tried only on dangling bonds in a covalent crystal, or where some moments had turned over by themselves. Holes on separate anions were mostly tried only with parallel spins, so their net spin is undecided.", "known_error": "Against 60 measured levels of pairs, most of them in Si and none a deep one in an oxide, this method's HSE06 missed by 0.09 eV on average and by at most 0.42, so close levels or spins may be in the wrong order, and 14 of the 60 came out metastable or at or beyond a band's edge. Against 18 measured binding energies HSE06 missed by 0.21 eV on average and by at most 0.74, nearly always binding too strongly. Other functionals' values weren't checked against measurements. Levels in wide-gap oxides and nitrides are probably less sure, since they move with the share of exact exchange. The large cell moved about 95% of r²SCAN's levels and bindings by 0.09 eV or less, though it tends to move a layered host's further. Searching 61 defects again, with three times the random moves, found a lower state in HSE06 for 5 of them, by 0.2 to 0.5 eV, and at 7 of 183 stable charges.", "definitions": "The two parts are nearest neighbours of their kinds of site, and an interstitial lies beside its partner or on an atom beside it. A binding energy is the separate parts' energy less the pair's, so it's positive where they attract. At a fixed charge the parts share it in the cheapest way that their counted states allow, which may leave a hole (h⁺) or an electron (e⁻) to the crystal. At a given Fermi level each has its own stable charge, and electrons come and go at that level. A neutral defect is the lowest of its neutral state and its charged ones with their carriers given to the crystal, at the band's edge or self-trapped. Each charge has the lowest sites, shape and spin that were found for it, so a level may join states on unlike sites. Levels are thermodynamic. Stable charges, structures and unlabelled values are HSE06's. A level at or just beyond an edge is of a localised state, and may lie inside the real gap, above all where HSE06's is too narrow. Another functional's values are for the same charges, from its own valence band, and may lie outside its own gap. They're left out where no such state was obtained in it, or its lowest isn't counted. A state isn't counted if a carrier has over 30% of its weight spread on the far half of the atoms, so shallow, hydrogen-like levels are missing, and such a donor or acceptor shows as charged across the gap. Nor is one in which the host breaks down at an extreme charge, by joining its anions with more holes than the parts bring or by further atoms leaving their sites, though most that have a milder charge's shape do count, as do most pairs with v_O at +2. Such states weren't searched in full. A state's energy is its cell's less the perfect cell's, with its electrons exchanged at the valence band's top and no reservoir for its atoms. Its nearest atoms are in Å from its middle. An atom's moment is the spin in its share of the cell, which can be a neighbour's dangling bond's. A small v is a vacancy.", "notes_with_values_in_HSE06_unless_they_name_another_method": ["Some of these results are doubtful; see the notes after them."], "band_gap_eV": {"HSE06": 3.14, "r2SCAN": 2.6}, "binding_energies": {"at_fixed_charge": [{"reaction": "V_Si(+1) + C_i(+2) → V_Si–C_i(+3)", "binding_eV": {"HSE06": 0.94, "r2SCAN": 0.71, "r2SCAN_in_the_large_cell": 0.71}}, {"reaction": "V_Si(+1) + C_i(+1) → V_Si–C_i(+2)", "binding_eV": {"HSE06": 1.6, "r2SCAN": 1.33, "r2SCAN_in_the_large_cell": 1.33}}, {"reaction": "V_Si(0) + C_i(+1) → V_Si–C_i(+1)", "binding_eV": {"HSE06": 1.84, "r2SCAN": 1.97, "r2SCAN_in_the_large_cell": 1.95}}, {"reaction": "V_Si(0) + C_i(0) → V_Si–C_i(0)", "binding_eV": {"HSE06": 2.17, "r2SCAN": 2.23, "r2SCAN_in_the_large_cell": 2.18}}, {"reaction": "V_Si(-1) + C_i(0) → V_Si–C_i(-1)", "binding_eV": {"HSE06": 2.13, "r2SCAN": 2.33, "r2SCAN_in_the_large_cell": 2.27}}], "by_fermi_level_in_HSE06": [{"fermi_level": "the valence band's top", "reaction": "V_Si(+1) + C_i(+2) → V_Si–C_i(+3)", "binding_eV": {"HSE06": 0.94}}, {"fermi_level": "mid-gap", "reaction": "V_Si(0) + C_i(0) → V_Si–C_i(0)", "binding_eV": {"HSE06": 2.17}}, {"fermi_level": "the conduction band's bottom", "reaction": "V_Si(-1) + C_i(-2) → V_Si–C_i(-1) + 2 e⁻", "binding_eV": {"HSE06": 1.16}}], "between_neutral_defects_in_HSE06": {"binding_eV": {"HSE06": 2.17}, "with_their_carriers_in_the_crystal": []}}, "stable_charges_in_HSE06": [3, 2, 1, 0, -1], "charge_transition_levels": [{"transition": "(+3/+2)", "above_valence_band_eV": {"HSE06": 0.33, "r2SCAN": 0.01, "r2SCAN_in_the_large_cell": 0.02}, "below_conduction_band_in_HSE06_eV": 2.81}, {"transition": "(+2/+1)", "above_valence_band_eV": {"HSE06": 0.84, "r2SCAN": 0.35, "r2SCAN_in_the_large_cell": 0.37}, "below_conduction_band_in_HSE06_eV": 2.3}, {"transition": "(+1/0)", "above_valence_band_eV": {"HSE06": 1.24, "r2SCAN": 0.89, "r2SCAN_in_the_large_cell": 0.88}, "below_conduction_band_in_HSE06_eV": 1.9}, {"transition": "(0/-1)", "above_valence_band_eV": {"HSE06": 2.0, "r2SCAN": 1.66, "r2SCAN_in_the_large_cell": 1.67}, "below_conduction_band_in_HSE06_eV": 1.14}], "levels_at_or_just_beyond_an_edge_in_HSE06": [{"transition": "(-1/-2)", "above_valence_band_eV": {"HSE06": 3.23, "r2SCAN": 3.0, "r2SCAN_in_the_large_cell": 2.96}, "below_conduction_band_in_HSE06_eV": -0.09}], "parts_alone": {"V_Si": {"stable_charges_in_HSE06": [1, 0, -1], "charge_transition_levels": [{"transition": "(+1/0)", "above_valence_band_eV": {"HSE06": 1.08, "r2SCAN": 0.99, "r2SCAN_in_the_large_cell": 0.99}, "below_conduction_band_in_HSE06_eV": 2.06}, {"transition": "(0/-1)", "above_valence_band_eV": {"HSE06": 1.96, "r2SCAN": 1.76, "r2SCAN_in_the_large_cell": 1.76}, "below_conduction_band_in_HSE06_eV": 1.18}]}, "C_i": {"stable_charges_in_HSE06": [2, 1, 0, -1, -2], "charge_transition_levels": [{"transition": "(+2/+1)", "above_valence_band_eV": {"HSE06": 0.99, "r2SCAN": 0.63, "r2SCAN_in_the_large_cell": 0.63}, "below_conduction_band_in_HSE06_eV": 2.15}, {"transition": "(+1/0)", "above_valence_band_eV": {"HSE06": 1.56, "r2SCAN": 1.15, "r2SCAN_in_the_large_cell": 1.11}, "below_conduction_band_in_HSE06_eV": 1.58}, {"transition": "(0/-1)", "above_valence_band_eV": {"HSE06": 2.54, "r2SCAN": 2.18, "r2SCAN_in_the_large_cell": 2.23}, "below_conduction_band_in_HSE06_eV": 0.6}, {"transition": "(-1/-2)", "above_valence_band_eV": {"HSE06": 2.78, "r2SCAN": 2.41, "r2SCAN_in_the_large_cell": 2.27}, "below_conduction_band_in_HSE06_eV": 0.36}]}}, "states": [{"method": "HSE06, with r²SCAN's change to the finer mesh in its energy", "charge": 3, "stable_for_fermi_levels_eV": [0.0, 0.33], "net_spin_μB": 0, "structure": "One V lies between the sites, with 5 C at 1.85 to 2.08 Å and 3 Si at 2.45 to 2.56 Å. One C lies 0.86 Å from a 4-fold site of Si, with 2 C at 1.40 Å and 1 V at 1.85 Å. Those two atoms are 1.85 Å apart.", "energy_eV": {"HSE06": -2521.685}, "of_which_Kumagai_Oba_correction_eV": 1.766, "nearest_atoms": ["V -0.37 0.22 -0.82", "C 0.37 -0.22 0.82", "C 1.31 -0.76 -0.08", "C -0.04 0.02 2.14", "C -0.21 2.03 -0.48", "C -1.86 -0.83 -0.48", "C -0.22 0.13 -2.87", "Si -0.19 2.06 -2.43", "Si -1.88 -0.86 -2.43", "Si 1.37 -0.79 -2.39", "Si -0.13 -1.78 2.82", "Si 1.47 1.00 2.81"], "next_state_found": {"method": "HSE06, with r²SCAN's change to the finer mesh in its energy", "higher_by_eV": {"HSE06": 0.28}, "net_spin_μB": 0, "structure": "One V lies 0.98 Å from a 4-fold site of Si, with 5 C at 1.85 to 2.12 Å and 3 Si at 2.51 to 2.52 Å. One C lies 0.87 Å from a 4-fold site of Si, with 1 C at 1.27 Å and 1 V at 1.85 Å. Those two atoms are 1.85 Å apart."}}, {"method": "HSE06, with r²SCAN's change to the finer mesh in its energy", "charge": 2, "stable_for_fermi_levels_eV": [0.33, 0.84], "net_spin_μB": 1, "structure": "One V lies between the sites, with 5 C at 1.77 to 2.13 Å and 3 Si at 2.47 to 2.56 Å. One C lies 0.85 Å from a 4-fold site of Si, with 2 C at 1.44 to 1.46 Å and 1 V at 1.77 Å. Those two atoms are 1.77 Å apart. Its largest moments, in μB, are 0.40 on V and 0.20 on C.", "energy_eV": {"HSE06": -2521.354}, "of_which_Kumagai_Oba_correction_eV": 0.863, "nearest_atoms": ["V -0.39 0.22 -0.77", "C 0.39 -0.22 0.77", "C -0.02 0.01 2.12", "C 1.37 -0.79 -0.15", "C -0.21 2.09 -0.50", "C -1.92 -0.86 -0.50", "C -0.22 0.13 -2.85", "Si -0.20 2.07 -2.40", "Si -1.89 -0.86 -2.40", "Si 1.38 -0.79 -2.31", "Si 1.46 1.00 2.80", "Si -0.14 -1.76 2.80"], "next_state_found": {"method": "HSE06, with r²SCAN's change to the finer mesh in its energy", "higher_by_eV": {"HSE06": 0.22}, "net_spin_μB": 1, "structure": "One V lies 0.92 Å from a 4-fold site of Si, with 5 C at 1.80 to 2.16 Å and 3 Si at 2.52 to 2.55 Å. One C lies 0.88 Å from a 4-fold site of Si, with 1 C at 1.29 Å and 1 V at 1.80 Å. Those two atoms are 1.80 Å apart. Its largest moments, in μB, are 0.58 on V and 0.12 on C."}}, {"method": "HSE06, with r²SCAN's change to the finer mesh in its energy", "charge": 1, "stable_for_fermi_levels_eV": [0.84, 1.24], "net_spin_μB": 2, "structure": "One V lies 0.84 Å from a 4-fold site of Si, with 5 C at 1.74 to 2.24 Å and 3 Si at 2.58 Å. One C lies 0.90 Å from a 4-fold site of Si, with 1 C at 1.32 Å and 1 V at 1.74 Å. Those two atoms are 1.74 Å apart. Its largest moments, in μB, are 0.94 on V and 0.39 on C.", "energy_eV": {"HSE06": -2520.511}, "of_which_Kumagai_Oba_correction_eV": 0.271, "nearest_atoms": ["V 0.00 0.00 -0.87", "C 0.00 0.00 0.87", "C 0.00 0.00 2.19", "C 1.70 -0.98 -0.76", "C 0.00 1.96 -0.76", "C -1.70 -0.98 -0.76", "C 0.00 0.00 -3.12", "Si -1.62 0.93 2.58", "Si 1.63 0.93 2.58", "Si 0.00 -1.88 2.58", "Si 1.65 -0.95 -2.62", "Si 0.00 1.90 -2.62", "Si -1.65 -0.95 -2.62"], "next_state_found": {"method": "HSE06, with r²SCAN's change to the finer mesh in its energy", "higher_by_eV": {"HSE06": 0.02}, "net_spin_μB": 0, "structure": "One V lies 0.91 Å from a 4-fold site of Si, with 5 C at 1.69 to 2.17 Å and 3 Si at 2.52 to 2.59 Å. One C lies 0.87 Å from a 4-fold site of Si, with 2 C at 1.48 to 1.52 Å and 1 V at 1.69 Å. Those two atoms are 1.69 Å apart."}}, {"method": "HSE06, with r²SCAN's change to the finer mesh in its energy", "charge": 0, "stable_for_fermi_levels_eV": [1.24, 2.0], "net_spin_μB": 1, "structure": "One V lies on a 4-fold site of Si, with 5 C at 1.87 to 2.03 Å. One C lies 0.86 Å from a 4-fold site of C, with 1 C at 1.34 Å, 1 Si at 1.75 Å and 1 V at 1.87 Å. Those two atoms are 1.87 Å apart. Of the host's other atoms, these have drawn apart: Si–C from 1.89 to 2.82 Å. Its largest moments, in μB, are 0.76 on V.", "energy_eV": {"HSE06": -2519.274}, "of_which_Kumagai_Oba_correction_eV": 0, "nearest_atoms": ["V -0.33 -0.19 -0.85", "C 0.33 0.19 0.85", "C -0.81 -0.47 1.10", "Si 1.53 0.88 1.92", "C 1.32 -1.15 -1.35", "C -0.34 1.72 -1.35", "C -2.03 -1.17 -1.35", "C 1.27 2.59 1.23", "C 2.88 -0.19 1.23", "Si -0.43 -2.11 1.87", "Si -2.04 0.68 1.87"], "next_state_found": {"method": "HSE06, with r²SCAN's change to the finer mesh in its energy", "higher_by_eV": {"HSE06": 0.19}, "net_spin_μB": 1, "structure": "One V lies 0.73 Å from a 4-fold site of Si, with 5 C at 1.67 to 2.37 Å and 1 Si at 2.62 Å. One C lies 0.95 Å from a 4-fold site of Si, with 1 C at 1.35 Å and 1 V at 1.67 Å. Those two atoms are 1.67 Å apart. Its largest moments, in μB, are 0.50 on V and 0.20 on C."}}, {"method": "HSE06, with r²SCAN's change to the finer mesh in its energy", "charge": -1, "stable_for_fermi_levels_eV": [2.0, 3.14], "net_spin_μB": 0, "structure": "One V lies 0.64 Å from a 4-fold site of Si, with 5 C at 1.61 to 2.48 Å. One C lies 0.92 Å from a 4-fold site of C, with 1 C at 1.39 Å and 1 V at 1.61 Å. Those two atoms are 1.61 Å apart.", "energy_eV": {"HSE06": -2517.27}, "of_which_Kumagai_Oba_correction_eV": 0.065, "nearest_atoms": ["V 0.00 0.00 -0.81", "C 0.00 0.00 0.81", "C 0.00 0.00 2.19", "C 0.00 -2.00 -0.95", "C -1.73 1.00 -0.96", "C 1.74 1.00 -0.95", "Si -1.57 -0.91 2.46", "Si 0.00 1.82 2.46", "Si 1.58 -0.91 2.46", "C 0.00 0.00 -3.29"], "next_state_found": {"method": "HSE06, with r²SCAN's change to the finer mesh in its energy", "higher_by_eV": {"HSE06": 0.21}, "net_spin_μB": 0, "structure": "One V lies on a 4-fold site of Si, with 5 C at 1.74 to 2.05 Å. One C lies 0.82 Å from a 4-fold site of C, with 1 C at 1.39 Å, 1 Si at 1.73 Å and 1 V at 1.74 Å. Those two atoms are 1.73 Å apart. Of the host's other atoms, these have drawn apart: Si–C from 1.88 to 2.82 Å."}}, {"method": "HSE06, with r²SCAN's change to the finer mesh in its energy", "charge": -2, "stable_for_fermi_levels_eV": null, "net_spin_μB": 1, "structure": "One V lies on a 4-fold site of Si, with 5 C at 1.93 to 2.03 Å. One C lies 0.77 Å from a 4-fold site of C, with 1 C at 1.44 Å, 2 Si at 1.74 to 1.86 Å and 1 V at 1.93 Å. Those two atoms are 1.93 Å apart. Of the host's other atoms, these have drawn apart: Si–C from 1.88 to 2.84 Å. Its largest moments, in μB, are 1.00 on V.", "energy_eV": {"HSE06": -2514.042}, "of_which_Kumagai_Oba_correction_eV": 0.447}], "search": {"charges_tried": [-3, -2, -1, 0, 1, 2, 3, 4, 5], "r2SCAN_relaxations_in_the_small_cell": 596, "r2SCAN_relaxations_in_the_main_cell": 54, "HSE06_relaxations": 29}, "host_crystal": {"lattice": "relaxed in r²SCAN", "primitive_cell_Å": ["3.0775 0.0000 0.0000", "-1.5388 2.6652 0.0000", "0.0000 0.0000 10.0765"], "atoms_Å": ["Si 0.0000 0.0000 10.0762", "Si 0.0000 0.0000 5.0380", "Si 0.0000 1.7768 2.5194", "Si 1.5388 0.8884 7.5577", "C 0.0000 0.0000 1.8885", "C 0.0000 0.0000 6.9268", "C 0.0000 1.7768 4.4143", "C 1.5388 0.8884 9.4526"], "static_permittivity_in_r2SCAN_xx_yy_zz": [9.7, 9.7, 10.4], "supercells": {"small": {"atoms": 96, "nearest_image_Å": 10.7}, "main": {"atoms": 160, "nearest_image_Å": 12.3, "matrix": [[0, 4, 0], [2, -1, -1], [-5, -2, 0]], "k_point": [0.188, 0.145, 0.25]}, "large": {"atoms": 320, "nearest_image_Å": 15.9}}}, "notes_on_the_results": {"notes_with_values_in_HSE06_unless_they_name_another_method": ["V_Si–C_i(+1) has another spin within 0.1 eV, so its spin is undecided.", "C_i(0) has another spin within 0.1 eV, so its spin is undecided."]}, "run_times": ["search of many r²SCAN relaxations, four at a time, in the small cell, 14 runs (96 to 97 atoms): 853 to 2,453 s each on 16 vCPUs (AMD EPYC).", "r²SCAN relaxation, in the main cell, 55 runs: 28 to 236 s each on 8 vCPUs (AMD EPYC, Intel Xeon).", "HSE06 band edges, in the primitive cell (8 atoms): 8 s on 32 vCPUs (AMD EPYC).", "r²SCAN band edges, in the primitive cell, 2 runs (8 atoms): 6 to 10 s each on 32 vCPUs (AMD EPYC).", "HSE06 relaxation, in the main cell, 30 runs: 5 to 18 s each on one H100.", "r²SCAN single point, in the main cell on 2×2×2 k-points, 32 runs: 33 to 121 s each on 16 vCPUs (AMD EPYC, Intel Xeon).", "r²SCAN single point, in the main cell, 14 runs: 21 to 52 s each on 8 vCPUs (AMD EPYC, Intel Xeon).", "r²SCAN relaxation, in the large cell: 31 s on 32 vCPUs (AMD EPYC).", "r²SCAN relaxation, in the large cell, 6 runs: 5 to 7 s each on one H100."]}